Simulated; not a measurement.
{"formula": "ZnSb", "space_group": "Pbca", "property": "the elastic constants, and the bulk, shear and Young's moduli, in a hybrid", "method": {"name": "small strains in a hybrid, starting from the crystal as relaxed in B3LYP", "program": "dft", "run_in": "B3LYP", "as_run": ["The DFT code strained the relaxed crystal in B3LYP. Its stresses are corrected for a coarse k-mesh by runs of r²SCAN."], "in_general": "The crystal is strained slightly along each independent direction, in the hybrid that relaxed it and its own magnetic order. Each cell's atoms are relaxed on a coarse k-mesh, and r²SCAN's change of stress on a fine one corrects for that, except in a magnetic or correlated insulator, or where a strain nearly closes r²SCAN's gap. The moduli are Hill's means at 0 K. The DFT code relaxes the crystal and each strained cell's atoms, and gives the stresses. Our own scripts combine them and fit the constants."}, "notes": ["The DFT code strained the relaxed crystal in B3LYP. Its stresses are corrected for a coarse k-mesh by runs of r²SCAN."], "values": {"bulk_modulus_in_GPa": 43, "shear_modulus_in_GPa": 29, "Young's_modulus_in_GPa": 72}, "structure": {"cell": {"a": 6.406, "b": 7.892, "c": 8.327}, "sites": [["Zn", "8c", 0.042, 0.1089, 0.1282], ["Sb", "8c", 0.1387, 0.5807, 0.8926]], "relaxed_in": "B3LYP", "starting_structure": "a measured one from the Crystallography Open Database"}, "notes_on_the_results": {"notes": ["Elastic constants in GPa (atoms relaxed under strains of about 1%, x along a and y in the plane of a and b): C₁₁ = 68.4, C₁₂ = 25.9, C₁₃ = 28.1, C₂₂ = 93.4, C₂₃ = 20.4, C₃₃ = 81.7, C₄₄ = 23.8, C₅₅ = 39.7, C₆₆ = 31.1.", "A polycrystal, by Hill's mean: bulk modulus 43.4 GPa, shear modulus 29.5 GPa, Young's modulus 72.1 GPa, Poisson's ratio 0.22.", "Held at the hybrid's lattice and not its own, and with its atoms relaxed, r²SCAN gives a bulk modulus of 37.8 GPa and a shear modulus of 30.5 GPa."]}, "run_times": {"this_calculation": ["r²SCAN relaxation in a fixed cell for the elastic constants, 7 runs (16 atoms, 120 k-points): from 61 s to 1.7 min (both of those: 6 steps) on 16 vCPUs, summing to 9.3 min.", "B3LYP relaxation in a fixed cell for the elastic constants, 6 runs (16 atoms, 12 k-points): from 3.0 min to 6.1 min (both of those: 4 steps) on 16 vCPUs, summing to 28 min.", "r²SCAN single point for the elastic constants, 6 runs (16 atoms, 12 k-points): 5 to 8 s each on 4 vCPUs (AMD EPYC), summing to 42 s.", "r²SCAN single point for the elastic constants, 6 runs (16 atoms, 120 k-points): 9 to 18 s each on 16 vCPUs, summing to 77 s.", "Together these used 10 vCPU-hours."]}}